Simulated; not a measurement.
{"formula": "Au8Zn2Al", "space_group": "C2/m", "property": "Mössbauer parameters", "of": {"nucleus": "197Au"}, "method": {"name": "r²SCAN", "program": "dft", "known_error": "Those of linear gold(I) were 11 to 38% too small, and those of square-planar gold(III) up to 1.9 mm/s off, most of all where the measured one is near zero."}, "notes": ["Spin–orbit coupling is left out, which can move the gradients at and beside Au. In our tests it moved some heavy elements' by next to nothing, and Bi's in Bi₂Se₃ by over half."], "caution": "Some of these results are doubtful; see the notes after them.", "structure": {"cell": {"a": 14.645, "b": 4.29, "c": 6.473, "beta": 113.69}, "sites": [["Au", "4i", 0.1174, 0, 0.428], ["Au", "4i", 0.1564, 0, 0.9038], ["Au", "4i", 0.3213, 0, 0.7763], ["Au", "4i", 0.4832, 0, 0.249], ["Zn", "4i", 0.309, 0, 0.3235], ["Al", "2a", 0, 0, 0]], "relaxed_in": "r²SCAN", "starting_structure": "a calculated one from the Alexandria database"}, "values": {"sites": {"Au1": {"isomer_shift_mm_per_s": null, "quadrupole_splitting_mm_per_s": 1.41, "Vzz_1e21_V_per_m2": 13.2, "asymmetry": 0.23, "Vzz_axis": "at 84° to its shortest bond (to Al)"}, "Au2": {"isomer_shift_mm_per_s": null, "quadrupole_splitting_mm_per_s": 0.71, "Vzz_1e21_V_per_m2": 6.11, "asymmetry": 0.79, "Vzz_axis": "at 63° to its shortest bond (to Al)"}, "Au3": {"isomer_shift_mm_per_s": null, "quadrupole_splitting_mm_per_s": -0.81, "Vzz_1e21_V_per_m2": -7.4, "asymmetry": 0.42, "Vzz_axis": "towards a neighbouring Au"}, "Au4": {"isomer_shift_mm_per_s": null, "quadrupole_splitting_mm_per_s": 1.85, "Vzz_1e21_V_per_m2": 17.4, "asymmetry": 0.18, "Vzz_axis": "at 51° to its shortest bond (to Al)"}}}, "ground_state": {"method": "r²SCAN", "program": "dft", "energy_above_hull_meV_per_atom": 15, "magnetic_order": "none"}, "notes_on_the_results": {"notes": ["The parameters are for atoms at rest. Velocities are for the γ ray of 77.3 keV. The splitting has the sign of eQVzz, for the ground level's tabulated quadrupole moment Q of +547 mb (Stone, IAEA, INDC(NDS)-0833, 2021). A site's number counts its element's sites in the structure's order.", "At Au1 the isomer shift comes out as +1.62 mm/s.", "At Au2 the isomer shift comes out as +1.16 mm/s.", "At Au2, a coarser mesh of k-points changes the quadrupole splitting by 0.04 mm/s.", "At Au3 the isomer shift comes out as +0.04 mm/s.", "At Au4 the isomer shift comes out as +1.12 mm/s.", "By Löwdin's projections in the DFT code, Au1's d orbitals hold 9.74 electrons, and dxy + dx²−y² − (dxz + dyz)/2 − dz² is −0.07, with z along the axis of Vzz; Au3's d orbitals hold 9.77 electrons, and dxy + dx²−y² − (dxz + dyz)/2 − dz² is +0.02, with z along the axis of Vzz; Au4's d orbitals hold 9.74 electrons, and dxy + dx²−y² − (dxz + dyz)/2 − dz² is −0.03, with z along the axis of Vzz. These counts move charge from anions to cations, so they compare only between sites with like neighbours, and to about 0.03 electron. A positive imbalance makes Vzz more positive, but uneven p orbitals, which aren't counted, often outweigh it.", "The isomer shift is against a source in Pt, from the density at the nucleus by a straight line that is fitted to the measured shifts of 12 sites. It misses those by nearly a fifth of their range, so the shift isn't given as a value."]}, "run_times": {"this_property": ["r²SCAN single point with electric field gradients (11 atoms, 1,024 k-points): 43 s on 16 vCPUs (Intel Xeon).", "r²SCAN single point with electric field gradients on a coarser k-mesh as a check (11 atoms, 480 k-points): 55 s on 4 vCPUs (Intel Xeon).", "r²SCAN single point (11 atoms, 480 k-points): 20 s on 16 vCPUs (AMD EPYC).", "Together these used 20 vCPU-minutes."]}}